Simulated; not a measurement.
{"step": "MoO2I2* → MoOI2* + O*", "covered_by": "NH*, 12 in the cell, or 10.7 a nm²", "face": "Mo(110)", "about": "Part of a network of reactions for the thermal atomic layer deposition of Mo on itself. The slab was cut from the crystal at rev-vdW-DF2's lattice (a = 3.149 Å), and is 6.7 Å thick, with its lowest 50% of atoms held. In rev-vdW-DF2's tests of this slab with Cl, CO and an adatom, a finer k-mesh than the energies' moved an energy of adsorption by up to 0.03 eV (1.5%), a wider cell (where the site was the same) by 0.02 eV (0.8%), and more held layers by 0.02 eV (0.9%), where the percentages are of those energies' mean size. ", "method": "Plane-wave PAW DFT in our DFT code. rev-vdW-DF2 made the structures and vibrations, from starts that learned potentials proposed, and r²SCAN+rVV10, optB88-vdW and RPBE are single points on those structures. optB88-vdW is close kin to rev-vdW-DF2, so their agreement shows little. RPBE has no dispersion, so it binds large fragments too weakly, to the slab and to each other. A star marks what is adsorbed. Energies are electronic, with no zero-point energy unless they say so. PET-MAD ran with D3 dispersion. The slab is Mo64, with its lowest 32 atoms held, in a cell of 1.12 nm² by 25 Å, with a dipole correction. Its k-mesh is 2×2 shifted for structures and 3×3 for energies, which are extrapolated from a Gaussian smearing of 0.2 eV. Each energy had a search for lower electronic states. rev-vdW-DF2's also tested for a magnet, and the other methods have spin only where it found one. In a bond or a structure the slab's atoms are marked (s) and the layer's (l), and z is from the slab's highest atom under the layer alone. Atoms count as bonded within 1.22 times the sum of their covalent radii plus 0.1 Å, and hollows of different stacking aren't told apart. Wavenumbers are with the slab held still, so by the reduced mass the stretch of a bond to one of its atoms is too low, by up to about half where that atom is much the lighter. The layer is held still too, so the stretch of a heavy atom's bond to one of its light atoms can be several times too low. The layer's copies are spectators, and whatever the equation names is added to them. Every structure has that same count, which stay whole on the slab but are arranged anew, and its energy is taken against the layer alone, as its own search arranged it, which needn't be the lowest way. What is added can squeeze the spectators into the rest of a small cell, which can cost more than on a wide face at this coverage. Only a metal atom that is added, bare or in a complex, may bond to spectators, and not if one of its ligands is their like. Any other bond to one counts as another species, and so as another step. Whether such a layer would form, or last at a process's temperature, isn't tested here. Each reactant and product is at its lowest found, in a cell of its own with the whole layer. But MoO2I2* was sought by landing the free molecule, so a lower form may lie behind a barrier. A path may pass through such a form, and the values still count from the given one.", "the_layer_alone_in_rev-vdW-DF2": {"copies_by_their_bonds": {"N to 3 Mo": 8, "N to 4 Mo": 4}}, "search": "The learned potential PET-MAD began 18 scans and 40 guesses with the bonds half made, tried tops in 64 further arrangements of the spectators, and refined the lowest. DFT tried 1 of its lowest paths, and a lower one may exist. Moves between sites, of the spectators too, are taken to be faster than the step.", "known_errors": ["Against 15 barriers of small molecules on Ru, Rh, Ir and NiAl, derived from measurements (three are those of functionals that match molecular beams, one of them RPBE), the mean absolute error was 0.41 eV (46% of the mean size) in rev-vdW-DF2, 0.50 (55%) in r²SCAN+rVV10, 0.35 (39%) in optB88-vdW and 0.16 (18%) in RPBE. On average rev-vdW-DF2 put the 7 from the gas 0.56 eV (77%) too low, the 5 splittings on the surface 0.29 eV (31%) too low and the 3 recombinations 0.28 eV (22%) too high. In rev-vdW-DF2, 29 differences between them of over 0.2 eV (0.87 on average) were 58% off, and 86% had the right sign. So rev-vdW-DF2 missed our pass mark (0.2 eV and 25%, with differences under 50% off and 85% right in sign). RPBE met it. Trends between faces are barely tested. No measured case had a halogen, a precursor or a large ligand, or was on Mo or a silicide.", "In all 26 whole reactions that were checked against tabulated enthalpies (of metal halides, carbonyls and RuO₄), all four methods put the way from the gaseous precursor to the film too far uphill, by a mean 1.6 to 1.9 eV a molecule (47% to 57% of the mean size). Their spread doesn't show this error, and how it's shared among the steps is unknown.", "That check is of clean faces. Among spectators only two values were checked, water's binding among O on Ru and CO's barrier to burning among O on Rh (with 0.44 of a layer, against the measured 0.5), and the mean absolute error was 0.18 eV (20% of the mean size) in rev-vdW-DF2, 0.33 (37%) in r²SCAN+rVV10, 0.18 (21%) in optB88-vdW and 0.27 (30%) in RPBE. These are too few for a pass.", "A lower arrangement may exist. A fragment that is no step's reactant has seldom had such a start.", "Of 161 random states and tops on covered faces, a search twice as long from another seed found one lower by over 0.1 eV for 29 (18%), by 1.12 eV at most, and only a higher one for 25. It found one for 1 of the 2 that had none.", "In 14 random cases with no spin in the narrower cells, VASP's r²SCAN+rVV10 gave the saddles' heights over their two ends within 0.008 eV of this program's on average (1.0% of their mean size), and 0.04 eV at worst."], "outcome": "The top is a saddle that was converged on DFT's forces, with a negative curvature along its mode. DFT relaxations from its two sides gave the structures before and after it. Those could stop at 0.05 eV/Å, so either may be a shelf and no true minimum.", "top_above_the_reactants_eV": {"covered": {"rev-vdW-DF2": 0.34, "r²SCAN+rVV10": 0.35, "optB88-vdW": 0.32, "RPBE": 0.4, "range": "0.08 eV, 23% of their mean size (0.03 eV without RPBE)"}, "clean": {"rev-vdW-DF2": 0.42, "r²SCAN+rVV10": 0.45, "optB88-vdW": 0.4, "RPBE": 0.38}}, "top_above_the_free_molecule_eV": {"covered": {"rev-vdW-DF2": -2.66, "r²SCAN+rVV10": -3.15, "optB88-vdW": -2.68, "RPBE": -0.31, "range": "2.84 eV, 129% of their mean size (0.49 eV without RPBE)", "signs": "agree"}, "clean": {"rev-vdW-DF2": -5.86, "r²SCAN+rVV10": -6.55, "optB88-vdW": -5.74, "RPBE": -3.64}}, "rise_of_the_top_from_the_clean_face_eV": {"rev-vdW-DF2": 3.19, "r²SCAN+rVV10": 3.4, "optB88-vdW": 3.07, "RPBE": 3.32, "range": "0.33 eV, 10% of their mean size (0.33 eV without RPBE)", "signs": "agree"}, "entrance": "PET-MAD pressed the molecule through the layer onto the slab and lifted it off in several ways, and DFT relaxed only the highest point of the lowest one or two, with the height of its centre held and springs that keep its bonds from stretching far, which can raise it. A point whose layer then moved by over 0.8 Å is passed over, so the easiest way in may be lower. It lay 5.1 Å from the slab, and at -0.77 eV against the free molecule in rev-vdW-DF2. So no clear barrier over the gas was seen, but the potential may hide one further in.", "rates": {"about": "By transition-state theory, at kT/h over the highest in free energy of the top and the two sides, with no tunnelling, diffusion or count of equivalent paths. Where two fragments meet, a constant is per site, and is to be multiplied by both coverages. The adsorbate's atoms vibrate harmonically on a rigid slab, with imaginary modes and those under 50 cm⁻¹ raised to that, which understates the entropy of what is loosely bound. They leave out the layer's own vibrations and the entropy of its arrangements. The products apart have no energy here, so no rise to them is counted.", "°C": [200, 300, 400], "forward": {"rev-vdW-DF2_zero_point_change_to_the_top_eV": -0.01, "rev-vdW-DF2_prefactor_over_the_top_at_300_°C_per_s": "1.2e+12", "log10_rate_constant_per_s": {"rev-vdW-DF2": [8.6, 9.2, 9.7], "r²SCAN+rVV10": [8.5, 9.1, 9.6], "optB88-vdW": [8.9, 9.4, 9.8], "RPBE": [7.9, 8.7, 9.2], "range": [1.0, 0.7, 0.6], "range_without_RPBE": [0.4, 0.3, 0.2]}}, "from_the_gas": {"about": "Of an ideal gas that is trapped at every collision, and then either leaves or takes this step, on 15 sites a nm². It assumes a free way to where the path begins, which may be a ready hole in the layer, so the real chance may be orders of magnitude lower.", "collisions_per_site_and_s_at_10_Pa": [4100.0, 3800.0, 3500.0], "log10_chance_per_collision_if_the_way_in_is_free": {"rev-vdW-DF2": [0.0, 0.0, 0.0], "r²SCAN+rVV10": [0.0, 0.0, 0.0], "optB88-vdW": [0.0, 0.0, 0.0], "RPBE": [-3.7, -4.1, -4.4], "range": [3.7, 4.1, 4.4], "range_without_RPBE": [0.0, 0.0, 0.0]}}}, "in_rev-vdW-DF2": {"apart": {"MoO2I2*": "Mo to 3 Mo; I to 3 Mo; O to 3 Mo; Mo to a spectator's N"}, "along_the_path": {"before": {"eV_against_the_top_on_the_structures_mesh": -0.08, "parting_Mo1–O5_Å": 2.3, "bonded": "Mo to 4 Mo; O to 3 Mo (×2)"}, "top": {"eV_against_the_top_on_the_structures_mesh": 0.0, "parting_Mo1–O5_Å": 2.87, "bonded": "Mo to 4 Mo; O to 3 Mo (×2)"}, "after": {"eV_against_the_top_on_the_structures_mesh": -0.01, "parting_Mo1–O5_Å": 3.18, "bonded": "Mo to 3 Mo; O to 3 Mo (×2)"}}, "at_the_top": {"bonds_to_the_slab_Å": {"Mo1–Mo(s)": [2.46, 2.63, 3.18, 3.43], "O4–Mo(s)": [2.11, 2.14, 2.18], "O5–Mo(s)": [2.04, 2.05, 2.11]}, "own_bonds_Å": {"Mo1–I2": 2.72, "Mo1–I3": 2.77, "Mo1–O4": 1.97}, "bader_charge_e": -2.15, "bader_charges_e": {"Mo1": 0.9, "I2": -0.47, "I3": -0.47, "O4": -1.08, "O5": -1.04}, "work_function_eV": {"the_layer_alone": 2.9, "with_it": 4.45}, "wavenumbers_cm-1": "9 29 35 60 74 101 126 168 229 347 377 386 455 529 552", "to_the_nearest_spectators_Å": ["O4–N(l) 2.60", "I3–H(l) 2.69", "I2–H(l) 2.73"], "structure_Å": "Mo1 0.00 0.00 2.05; I2 -1.76 -0.74 3.99; I3 2.09 -0.61 3.76; O4 0.82 1.65 1.35; O5 -1.81 2.06 1.20; Mo(s) 0.24 -1.36 0.01; Mo(s) -0.57 1.25 -0.19; Mo(s) 2.28 0.87 0.00; Mo(s) -2.45 -1.16 -0.05; Mo(s) 1.39 3.40 0.18; Mo(s) -1.52 3.76 -0.01; Mo(s) -3.31 1.42 -0.04; N(l) 3.22 2.57 0.96; H(l) 4.04 -0.01 1.99; H(l) -3.74 -0.18 2.20"}}, "doubts": ["Some of these results are doubtful; see the notes after them."], "notes_on_the_results": {"doubts": ["On PET-MAD 109 of 112 starts of MoO2I2* on the clean face broke up, so it may split as it lands. Its state is only the lowest that stayed whole.", "On a rigid slab the saddle has no imaginary mode, so its lowest one is left out of the rates."]}, "run_times": ["a search for a fragment's layers with the learned potential PET-MAD (100 atoms): 1,037 s on 16 vCPUs (AMD EPYC).", "anneals by molecular dynamics, and relaxations with a learned potential, and not DFT (88 atoms): 86 s on one shared H100.", "relaxations with a learned potential, and not DFT (88 atoms): 1 s on one shared H100.", "rev-vdW-DF2 relaxation of a slab in our DFT code, 5 runs (88 atoms): 40 to 73 s each on 16 vCPUs (AMD EPYC).", "rev-vdW-DF2 single point on a slab in our DFT code, with a search for lower electronic states, 4 runs (88 to 93 atoms): 22 to 512 s each on 16 vCPUs (AMD EPYC).", "a search for a fragment's poses with the learned potential PET-MAD (69 atoms): 658 s on 16 vCPUs (AMD EPYC).", "a search for a step's saddles with the learned potential PET-MAD, 2 runs (69 to 93 atoms): 846 to 1,626 s each on 16 vCPUs (AMD EPYC).", "a search for a fragment's poses among spectators with the learned potential PET-MAD (93 atoms): 1,174 s on 16 vCPUs (AMD EPYC).", "rev-vdW-DF2 search for a saddle and its ends in our DFT code, with the learned potential PET-MAD choosing the steps (93 atoms): 502 s on 16 vCPUs (AMD EPYC).", "r²SCAN+rVV10 single point on a slab in our DFT code, with a search for lower electronic states, 2 runs (88 to 93 atoms): 134 to 233 s each on 16 vCPUs (AMD EPYC).", "optB88-vdW single point on a slab in our DFT code, with a search for lower electronic states, 2 runs (88 to 93 atoms): 40 to 90 s each on 16 vCPUs (AMD EPYC, Intel Xeon).", "RPBE single point on a slab in our DFT code, with a search for lower electronic states, 2 runs (88 to 93 atoms): 44 to 100 s each on 16 vCPUs (AMD EPYC, Intel Xeon).", "rev-vdW-DF2 force constants of an adsorbate by finite differences in our DFT code (93 atoms): 1,311 s on 16 vCPUs (Intel Xeon)."]}